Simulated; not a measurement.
{"material": "amorphous Al₆₇Hf₁₇Mg₁₆ oxide", "family": "amorphous high-κ oxides", "design": {"base": "Al", "second": "Hf", "second_percent": 17, "third": "Mg", "third_percent": 16, "fourth": null, "fourth_percent": 0, "nitrogen": 0}, "nominal_atomic_percent": {"Al": 26.75, "Hf": 6.79, "Mg": 6.39, "O": 60.08}, "method": "One cell of this glass, which learned potentials quenched from the melt and DFT then relaxed. One cell's values scatter about the glass's. Springs kept the hot anions from pairing. So fast a quench leaves more disorder than a real glass has, and the composition may really crystallise or unmix. VASP then calculated the cells in r²SCAN+rVV10 at one k-point, without spin. A cell counts as relaxed if no force is over 0.15 eV/Å. A learned potential proposes how the ions follow a strain or a field, and directions in which it slides are pinned. That can leave one cell's modulus a fifth too high. The moduli are Voigt's averages, an upper bound. Neighbours are counted within 1.32 times the cation's usual distance to its three nearest anions, and their means are over the cations. The mean bond length averages each kind of bond's median. The formation energy is from the elements' crystals and molecules, whose runs had their own cutoff and k-meshes, with no correction. The electrons' responses are plain r²SCAN's. The spectrum is of independent electrons on a finer mesh, with the empty bands raised by HSE06's shift. Tauc's line is fitted where α is 30,000 to 200,000 per cm, and no gap is given where it ends well below the cells' lowest transitions. The index is at 633 nm, from ε∞ in a finite field, with that spectrum's dispersion.", "check_against_measurements": {"summary": "Against measurements on dense films and bulk glasses of oxides and oxynitrides, this method's mean error, and its root-mean-square error in a change, were: density 1% low and 5% (45 cases); Young's modulus 18% low and 21% (29 cases); index 1% high and 3% (34 cases); dielectric constant κ 3% low and 37% (76 cases); Tauc gap 13% low and 23% (31 cases, and 1 with no value). Over amorphous materials of all sorts, they were 1% high and 2% for 50 bond lengths, and 1% high and 13% for 53 coordination numbers. No formation energy or thermal conductivity was compared.", "properties": {"density": {"bar": "met", "least_change_taken_as_resolved": "12%"}, "Young's modulus": {"bar": "missed, with an error in a change of 21% (23% among films), against a bar of 11% and 64% for predicting no change", "least_change_taken_as_resolved": "26%"}, "refractive index": {"bar": "missed, with an error in a change of 4.1% among films, against a bar of 3.5% and 19% for predicting no change", "least_change_taken_as_resolved": "7%"}, "dielectric constant κ": {"bar": "missed, with an error in a change of 37% (45% among films), against a bar of 15% and 90% for predicting no change", "least_change_taken_as_resolved": "57%"}, "Tauc gap": {"bar": "missed, with an error in a change of 23%, against a bar of 9% and 39% for predicting no change", "least_change_taken_as_resolved": "26%"}, "mean bond length": {"bar": "missed, with an error in a change of 2.7% among films, against a bar of 2% and 22% for predicting no change", "least_change_taken_as_resolved": "4%"}, "mean coordination number": {"bar": "missed, with an error in a change of 13% (15% among films), against a bar of 10% and 69% for predicting no change", "least_change_taken_as_resolved": "17%"}}}, "atoms_in_the_cell": {"Al": 26, "Hf": 7, "Mg": 6, "O": 59}, "density_g_per_cm3": 4.724, "youngs_modulus_gpa": 153.739, "mean_coordination": 4.949, "mean_bond_length_angstrom": 1.916, "formation_energy_ev_per_atom": -3.298, "static_dielectric_constant": 10.498, "refractive_index": 1.783, "tauc_gap_ev": 5.809, "bulk_modulus_gpa": 124.983, "shear_modulus_gpa": 59.359, "electronic_dielectric_constant": 3.121, "hse06_gap_between_levels_at_gamma_ev": 5.724, "failures": [], "structure_from_the_learned_potential": {"cubic_cell_side_angstrom": 10.236, "positions_angstrom": {"Al": [[5.851, 9.632, 8.173], [9.473, 7.817, 5.133], [2.575, 6.51, 2.043], [9.551, 1.421, 0.742], [1.574, 3.729, 6.441], [7.252, 7.469, 6.97], [7.596, 7.869, 9.774], [0.386, 6.667, 7.303], [6.814, 6.219, 4.238], [5.38, 2.039, 4.345], [9.192, 4.553, 0.84], [0.678, 3.955, 9.046], [3.838, 2.113, 6.878], [6.712, 2.531, 7.715], [2.941, 3.444, 1.061], [6.689, 4.959, 9.183], [1.875, 0.402, 1.661], [10.098, 5.793, 3.152], [7.121, 9.567, 4.562], [0.195, 6.986, 0.004], [8.515, 4.621, 6.418], [5.525, 6.591, 1.435], [8.478, 0.39, 8.868], [9.562, 0.253, 3.315], [3.052, 4.582, 3.991], [9.402, 1.398, 6.092]], "Hf": [[4.428, 0.9, 10.126], [8.387, 2.969, 3.891], [1.598, 9.625, 5.311], [1.499, 0.71, 8.235], [4.464, 9.163, 3.208], [4.311, 7.311, 6.089], [2.852, 8.144, 9.116]], "Mg": [[3.828, 4.791, 8.792], [2.171, 2.022, 3.98], [7.021, 0.812, 1.939], [5.191, 4.46, 6.186], [8.505, 7.936, 2.033], [5.92, 3.913, 1.623]], "O": [[9.392, 3.208, 5.732], [4.082, 7.461, 2.086], [2.294, 4.133, 9.816], [7.524, 9.146, 8.524], [5.829, 1.117, 8.538], [0.922, 2.617, 7.739], [9.434, 4.222, 2.736], [5.115, 0.12, 1.656], [7.823, 4.017, 7.881], [3.358, 8.547, 4.907], [5.578, 0.283, 4.347], [10.146, 0.592, 9.403], [6.142, 5.569, 2.738], [1.624, 3.84, 4.704], [7.408, 4.542, 4.945], [8.855, 1.736, 2.393], [3.979, 2.995, 4.015], [2.121, 2.131, 1.861], [3.312, 3.796, 6.895], [6.762, 7.732, 1.039], [6.2, 6.309, 6.046], [5.557, 2.396, 6.152], [2.622, 10.117, 3.178], [9.932, 5.373, 9.594], [8.914, 6.399, 6.652], [6.515, 2.57, 3.088], [5.705, 8.627, 6.806], [8.706, 6.704, 3.933], [6.047, 7.997, 4.071], [0.812, 7.672, 5.946], [3.349, 1.584, 8.491], [4.555, 2.75, 0.696], [7.094, 6.649, 8.614], [9.166, 8.215, 0.122], [0.024, 8.985, 4.061], [0.226, 0.117, 6.754], [2.743, 1.168, 5.864], [4.708, 9.112, 9.371], [9.698, 6.309, 1.55], [8.045, 8.622, 5.793], [7.87, 0.96, 0.176], [2.523, 10.152, 0.055], [0.45, 1.162, 4.462], [1.926, 7.194, 0.582], [3.174, 4.815, 2.181], [8.167, 0.987, 4.834], [0.856, 5.012, 7.368], [4.009, 5.645, 5.003], [0.193, 0.098, 1.706], [5.521, 3.93, 8.232], [7.486, 4.376, 0.445], [3.624, 6.693, 7.916], [0.875, 7.585, 8.673], [10.033, 3.063, 0.199], [2.524, 9.281, 7.515], [5.171, 5.525, 0.067], [8.16, 1.42, 7.471], [7.962, 9.572, 2.96], [1.514, 6.257, 3.409]]}}, "structure_relaxed_by_dft": {"cubic_cell_side_angstrom": 10.224, "positions_angstrom": {"Al": [[5.838, 9.63, 8.154], [9.463, 7.803, 5.135], [2.577, 6.501, 2.044], [9.539, 1.421, 0.743], [1.567, 3.718, 6.429], [7.242, 7.473, 6.97], [7.581, 7.872, 9.763], [0.391, 6.661, 7.301], [6.796, 6.212, 4.233], [5.372, 2.034, 4.342], [9.178, 4.554, 0.833], [0.674, 3.95, 9.032], [3.833, 2.107, 6.861], [6.707, 2.533, 7.71], [2.94, 3.441, 1.06], [6.676, 4.958, 9.176], [1.87, 0.394, 1.657], [10.082, 5.783, 3.149], [7.109, 9.556, 4.565], [0.196, 6.99, 0.0], [8.498, 4.618, 6.412], [5.516, 6.587, 1.43], [8.474, 0.387, 8.854], [9.542, 0.257, 3.318], [3.05, 4.574, 3.988], [9.409, 1.4, 6.088]], "Hf": [[4.423, 0.898, 10.112], [8.381, 2.963, 3.892], [1.604, 9.604, 5.293], [1.506, 0.692, 8.225], [4.462, 9.152, 3.21], [4.295, 7.298, 6.092], [2.861, 8.12, 9.112]], "Mg": [[3.819, 4.774, 8.776], [2.162, 2.012, 3.964], [7.011, 0.808, 1.932], [5.194, 4.457, 6.175], [8.51, 7.941, 2.03], [5.915, 3.908, 1.627]], "O": [[9.391, 3.216, 5.73], [4.077, 7.46, 2.081], [2.289, 4.118, 9.803], [7.513, 9.136, 8.499], [5.833, 1.122, 8.537], [0.918, 2.605, 7.727], [9.413, 4.216, 2.726], [5.108, 0.126, 1.661], [7.817, 4.017, 7.879], [3.358, 8.533, 4.896], [5.568, 0.281, 4.352], [10.137, 0.598, 9.395], [6.12, 5.562, 2.737], [1.615, 3.835, 4.691], [7.384, 4.529, 4.948], [8.836, 1.731, 2.389], [3.966, 2.981, 4.012], [2.114, 2.125, 1.85], [3.307, 3.786, 6.877], [6.762, 7.723, 1.047], [6.194, 6.313, 6.043], [5.554, 2.389, 6.145], [2.614, 10.114, 3.184], [9.926, 5.376, 9.577], [8.912, 6.391, 6.635], [6.507, 2.565, 3.09], [5.686, 8.623, 6.792], [8.69, 6.692, 3.933], [6.04, 7.99, 4.064], [0.821, 7.66, 5.938], [3.351, 1.574, 8.471], [4.551, 2.75, 0.693], [7.092, 6.644, 8.605], [9.155, 8.221, 0.115], [0.016, 8.972, 4.054], [0.228, 0.103, 6.745], [2.73, 1.161, 5.856], [4.712, 9.099, 9.362], [9.682, 6.308, 1.546], [8.037, 8.614, 5.79], [7.86, 0.949, 0.173], [2.52, 10.142, 0.049], [0.437, 1.171, 4.464], [1.925, 7.179, 0.58], [3.175, 4.807, 2.181], [8.161, 0.984, 4.833], [0.876, 5.009, 7.366], [4.012, 5.637, 4.995], [0.187, 0.098, 1.711], [5.514, 3.93, 8.213], [7.472, 4.364, 0.444], [3.631, 6.668, 7.918], [0.873, 7.599, 8.66], [10.017, 3.063, 0.197], [2.54, 9.254, 7.503], [5.161, 5.526, 0.061], [8.161, 1.425, 7.461], [7.944, 9.565, 2.96], [1.51, 6.249, 3.403]]}}, "run_times": ["melt and quench on the learned potential PET-MAD-S 1.6 (with VASP's single points, to correct its pressure), 6 runs (97 to 103 atoms): 5,726 to 7,707 s each on 4 vCPUs (AMD EPYC).", "r²SCAN+rVV10 relaxation in VASP, 6 runs (97 to 103 atoms): 172 to 342 s each on 16 vCPUs (AMD EPYC, Intel Xeon).", "r²SCAN response to a field in VASP, 4 runs (97 to 103 atoms): 506 to 971 s each on 16 vCPUs (AMD EPYC, Intel Xeon).", "r²SCAN+rVV10 force constants in VASP, 4 runs (97 to 103 atoms): 451 to 520 s each on 16 vCPUs (AMD EPYC, Intel Xeon).", "r²SCAN+rVV10 elastic constants in VASP, 6 runs (97 to 103 atoms): 488 to 909 s each on 16 vCPUs (AMD EPYC, Intel Xeon).", "HSE06 levels in VASP, 4 runs (97 to 103 atoms): 100 to 177 s each on 16 vCPUs (AMD EPYC, Intel Xeon).", "r²SCAN optical spectrum in VASP, 4 runs (97 to 103 atoms): 324 to 539 s each on 16 vCPUs (AMD EPYC, Intel Xeon)."]}